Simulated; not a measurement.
{"material": "amorphous Ta₀.₈Dy₀.₂O₂.₃ on 4H-SiC", "family": "amorphous insulators on GaN and silicon carbide", "design": {"channel": "4H-SiC", "host": "Ta", "guest": "Dy", "share": 0.2, "nitrogen": 0}, "what": "one periodic stack of amorphous Ta₀.₈Dy₀.₂O₂.₃ and 4H-SiC(0001), with two interfaces", "formula": "Dy6Ta24C120H24O81Si120", "method": "Quenched from the melt with the learned potential PET-MAD, and partly relaxed in r²SCAN (our DFT code) with the channel's inner planes held. The barriers use this stack's line-up, HSE06 edges for the channel, and dielectric-dependent PBE0 edges for the vibrating glass. The channel is two mirrored halves, whose backs are capped with hydrogen and face each other across a gap.", "check_against_measurements": {"summary": "Barriers for holes were compared with 18 photoemission values from three groups, mostly of simple oxides on GaN. A change of insulator within one group's values was 0.63 eV off, against 1.03 eV for predicting no change, but among the metal oxides alone it was hardly better than predicting no change. Barriers for electrons failed the same check (1.6 eV off, no better than no change), and oxynitrides, the interface's own dipole and the other properties are unchecked.", "properties": {"barrier for holes": {"bar": "missed, with an error in a change of 0.63 eV, where 0.5 was allowed and predicting no change gives 1.03", "least_change_taken_as_resolved": "0.65 eV"}}, "failed": {"barrier for electrons": "an error in a change of 1.63 eV, against a bar of 0.50 and 1.60 for predicting no change"}}, "known_limit": "Against 12 measured cases on GaN and SiC, ten of this method's conduction edges were within about 0.8 eV, as often high as low. MgO's was about 3 eV too low, and that of an oxide of Al and Ti 1.5 eV too high. So a change in the barrier for electrons between insulators was no better than predicting none. Where our DFT code holds a lanthanide's 4f shell in the core, it uses pslibrary's PAW files with an added f projector. That projector was set by agreement with VASP, so a repeat in VASP isn't wholly independent.", "caveats": ["The learned potential treated Dy as Y. DFT has Dy with its 4f shell in the core, so the edges leave out any 4f levels.", "By our own rule, a cell is partly crystallised if its cations' strongest Bragg peak is over half a perfect crystal's. Glassy ones have 0.15 to 0.4 of it, and some lie between.", "The hybrid's gaps of these glasses can miss those of real films by about 2 eV either way. Silica's is 9.9 eV against a measured 8.9 (Afanas'ev and Stesmans, 2000), and MgO's barriers on GaN are 2.3 eV for holes and 0.1 for electrons, against a measured 1.2 and 2.8 (Supardan and colleagues, 2019)."], "quench_ps": 13.8, "partly_crystallised": false, "strongest_bragg_peak_of_the_cations": 0.247, "barriers_ev": {"electrons": 0.601, "holes": 1.888}, "r2scan_gap_at_one_k_point_ev": 2.255, "largest_force_left_ev_angstrom": 0.047, "structure_from_learned_potential": {"lattice_angstrom": [[9.228, 5.328, 0.0], [-9.228, 5.328, 0.0], [0.0, 0.0, 46.154]], "sites_fractional": [["Si", 0.991, 0.4963, 0.5962], ["Si", 0.163, 0.8337, 0.5924], ["Si", 0.9938, 0.9965, 0.5935], ["Si", 0.1645, 0.3388, 0.5949], ["Si", 0.3305, 0.6681, 0.5932], ["Si", 0.3302, 0.1652, 0.5942], ["Si", 0.4958, 0.5007, 0.5934], ["Si", 0.6652, 0.8364, 0.594], ["Si", 0.4973, 0.0022, 0.5945], ["Si", 0.666, 0.339, 0.5955], ["Si", 0.8324, 0.6676, 0.5933], ["Si", 0.834, 0.1645, 0.5943], ["C", 0.1608, 0.6642, 0.5813], ["C", 0.3315, 0.0001, 0.5796], ["C", 0.1636, 0.1684, 0.5818], ["C", 0.3308, 0.5015, 0.5795], ["C", 0.498, 0.8358, 0.5807], ["C", 0.4973, 0.3335, 0.5811], ["C", 0.6643, 0.6679, 0.5808], ["C", 0.8303, 0.9994, 0.5791], ["C", 0.6661, 0.1691, 0.5822], ["C", 0.8309, 0.5006, 0.58], ["C", 0.998, 0.8333, 0.5794], ["C", 0.9973, 0.3343, 0.5809], ["Si", 0.165, 0.6655, 0.5397], ["Si", 0.3333, 0.0001, 0.5391], ["Si", 0.1661, 0.1673, 0.5399], ["Si", 0.3327, 0.5, 0.5391], ["Si", 0.4998, 0.8341, 0.5395], ["Si", 0.4997, 0.3333, 0.5397], ["Si", 0.6663, 0.667, 0.5395], ["Si", 0.8328, 1.0, 0.539], ["Si", 0.6667, 0.1674, 0.5401], ["Si", 0.8331, 0.4997, 0.5394], ["Si", 0.9996, 0.8332, 0.5389], ["Si", 0.9995, 0.3336, 0.5398], ["C", 0.1667, 0.5, 0.5257], ["C", 0.3333, 0.8333, 0.5257], ["C", 0.1667, 1.0, 0.5257], ["C", 0.3333, 0.3333, 0.5257], ["C", 0.5, 0.6667, 0.5257], ["C", 0.5, 0.1667, 0.5257], ["C", 0.6667, 0.5, 0.5257], ["C", 0.8333, 0.8333, 0.5257], ["C", 0.6667, 1.0, 0.5257], ["C", 0.8333, 0.3333, 0.5257], ["C", 0.0, 0.6667, 0.5257], ["C", 0.0, 0.1667, 0.5257], ["Si", 0.1667, 0.5, 0.4846], ["Si", 0.3333, 0.8333, 0.4846], ["Si", 0.1667, 1.0, 0.4846], ["Si", 0.3333, 0.3333, 0.4846], ["Si", 0.5, 0.6667, 0.4846], ["Si", 0.5, 0.1667, 0.4846], ["Si", 0.6667, 0.5, 0.4846], ["Si", 0.8333, 0.8333, 0.4846], ["Si", 0.6667, 1.0, 0.4846], ["Si", 0.8333, 0.3333, 0.4846], ["Si", 0.0, 0.6667, 0.4846], ["Si", 0.0, 0.1667, 0.4846], ["C", 0.1667, 0.6667, 0.471], ["C", 0.3333, 0.0, 0.471], ["C", 0.1667, 0.1667, 0.471], ["C", 0.3333, 0.5, 0.471], ["C", 0.5, 0.8333, 0.471], ["C", 0.5, 0.3333, 0.471], ["C", 0.6667, 0.6667, 0.471], ["C", 0.8333, 0.0, 0.471], ["C", 0.6667, 0.1667, 0.471], ["C", 0.8333, 0.5, 0.471], ["C", 0.0, 0.8333, 0.471], ["C", 0.0, 0.3333, 0.471], ["Si", 0.1667, 0.6667, 0.4301], ["Si", 0.3333, 0.0, 0.4301], ["Si", 0.1667, 0.1667, 0.4301], ["Si", 0.3333, 0.5, 0.4301], ["Si", 0.5, 0.8333, 0.4301], ["Si", 0.5, 0.3333, 0.4301], ["Si", 0.6667, 0.6667, 0.4301], ["Si", 0.8333, 0.0, 0.4301], ["Si", 0.6667, 0.1667, 0.4301], ["Si", 0.8333, 0.5, 0.4301], ["Si", 0.0, 0.8333, 0.4301], ["Si", 0.0, 0.3333, 0.4301], ["C", 1.0, 0.5, 0.4166], ["C", 0.1667, 0.8333, 0.4166], ["C", 0.0, 0.0, 0.4166], ["C", 0.1667, 0.3333, 0.4166], ["C", 0.3333, 0.6667, 0.4166], ["C", 0.3333, 0.1667, 0.4166], ["C", 0.5, 0.5, 0.4166], ["C", 0.6667, 0.8333, 0.4166], ["C", 0.5, 1.0, 0.4166], ["C", 0.6667, 0.3333, 0.4166], ["C", 0.8333, 0.6667, 0.4166], ["C", 0.8333, 0.1667, 0.4166], ["Si", 1.0, 0.5, 0.3755], ["Si", 0.1667, 0.8333, 0.3755], ["Si", 0.0, 0.0, 0.3755], ["Si", 0.1667, 0.3333, 0.3755], ["Si", 0.3333, 0.6667, 0.3755], ["Si", 0.3333, 0.1667, 0.3755], ["Si", 0.5, 0.5, 0.3755], ["Si", 0.6667, 0.8333, 0.3755], ["Si", 0.5, 1.0, 0.3755], ["Si", 0.6667, 0.3333, 0.3755], ["Si", 0.8333, 0.6667, 0.3755], ["Si", 0.8333, 0.1667, 0.3755], ["C", 0.1667, 0.6667, 0.3619], ["C", 0.3333, 0.0, 0.3619], ["C", 0.1667, 0.1667, 0.3619], ["C", 0.3333, 0.5, 0.3619], ["C", 0.5, 0.8333, 0.3619], ["C", 0.5, 0.3333, 0.3619], ["C", 0.6667, 0.6667, 0.3619], ["C", 0.8333, 0.0, 0.3619], ["C", 0.6667, 0.1667, 0.3619], ["C", 0.8333, 0.5, 0.3619], ["C", 0.0, 0.8333, 0.3619], ["C", 0.0, 0.3333, 0.3619], ["H", 0.1667, 0.6667, 0.3387], ["H", 0.3333, 0.0, 0.3387], ["H", 0.1667, 0.1667, 0.3387], ["H", 0.3333, 0.5, 0.3387], ["H", 0.5, 0.8333, 0.3387], ["H", 0.5, 0.3333, 0.3387], ["H", 0.6667, 0.6667, 0.3387], ["H", 0.8333, 0.0, 0.3387], ["H", 0.6667, 0.1667, 0.3387], ["H", 0.8333, 0.5, 0.3387], ["H", 0.0, 0.8333, 0.3387], ["H", 0.0, 0.3333, 0.3387], ["Si", 0.9988, 0.5005, 0.0002], ["Si", 0.1688, 0.8379, 0.0006], ["Si", 0.0044, 0.0029, 0.0001], ["Si", 0.1646, 0.3374, 0.9996], ["Si", 0.3263, 0.6644, 0.9974], ["Si", 0.3325, 0.1708, 0.0013], ["Si", 0.5021, 0.5078, 0.9984], ["Si", 0.6692, 0.8341, 0.9992], ["Si", 0.4984, 0.999, 0.0014], ["Si", 0.6668, 0.3377, 0.0006], ["Si", 0.8373, 0.6743, 0.0], ["Si", 0.8354, 0.1691, 0.0018], ["C", 0.1653, 0.6693, 0.0133], ["C", 0.335, 0.0038, 0.0142], ["C", 0.166, 0.1707, 0.0137], ["C", 0.3337, 0.5025, 0.0126], ["C", 0.4987, 0.8311, 0.012], ["C", 0.5005, 0.3388, 0.0126], ["C", 0.6675, 0.6691, 0.0136], ["C", 0.8354, 0.0011, 0.0131], ["C", 0.6663, 0.1686, 0.0139], ["C", 0.833, 0.5033, 0.0131], ["C", 0.0039, 0.8383, 0.0144], ["C", 0.9993, 0.335, 0.0146], ["Si", 0.1665, 0.6671, 0.0542], ["Si", 0.3335, 0.0004, 0.0549], ["Si", 0.1661, 0.1674, 0.0546], ["Si", 0.3337, 0.5008, 0.0539], ["Si", 0.4994, 0.832, 0.0539], ["Si", 0.5002, 0.3349, 0.0543], ["Si", 0.6663, 0.667, 0.0543], ["Si", 0.8338, 0.9998, 0.0545], ["Si", 0.6666, 0.1672, 0.0548], ["Si", 0.8334, 0.5007, 0.0543], ["Si", 0.0007, 0.8341, 0.0548], ["Si", 0.0002, 0.3337, 0.0549], ["C", 0.1667, 0.5, 0.0681], ["C", 0.3333, 0.8333, 0.0681], ["C", 0.1667, 1.0, 0.0681], ["C", 0.3333, 0.3333, 0.0681], ["C", 0.5, 0.6667, 0.0681], ["C", 0.5, 0.1667, 0.0681], ["C", 0.6667, 0.5, 0.0681], ["C", 0.8333, 0.8333, 0.0681], ["C", 0.6667, 1.0, 0.0681], ["C", 0.8333, 0.3333, 0.0681], ["C", 0.0, 0.6667, 0.0681], ["C", 0.0, 0.1667, 0.0681], ["Si", 0.1667, 0.5, 0.1091], ["Si", 0.3333, 0.8333, 0.1091], ["Si", 0.1667, 1.0, 0.1091], ["Si", 0.3333, 0.3333, 0.1091], ["Si", 0.5, 0.6667, 0.1091], ["Si", 0.5, 0.1667, 0.1091], ["Si", 0.6667, 0.5, 0.1091], ["Si", 0.8333, 0.8333, 0.1091], ["Si", 0.6667, 1.0, 0.1091], ["Si", 0.8333, 0.3333, 0.1091], ["Si", 0.0, 0.6667, 0.1091], ["Si", 0.0, 0.1667, 0.1091], ["C", 0.1667, 0.6667, 0.1228], ["C", 0.3333, 0.0, 0.1228], ["C", 0.1667, 0.1667, 0.1228], ["C", 0.3333, 0.5, 0.1228], ["C", 0.5, 0.8333, 0.1228], ["C", 0.5, 0.3333, 0.1228], ["C", 0.6667, 0.6667, 0.1228], ["C", 0.8333, 0.0, 0.1228], ["C", 0.6667, 0.1667, 0.1228], ["C", 0.8333, 0.5, 0.1228], ["C", 0.0, 0.8333, 0.1228], ["C", 0.0, 0.3333, 0.1228], ["Si", 0.1667, 0.6667, 0.1637], ["Si", 0.3333, 0.0, 0.1637], ["Si", 0.1667, 0.1667, 0.1637], ["Si", 0.3333, 0.5, 0.1637], ["Si", 0.5, 0.8333, 0.1637], ["Si", 0.5, 0.3333, 0.1637], ["Si", 0.6667, 0.6667, 0.1637], ["Si", 0.8333, 0.0, 0.1637], ["Si", 0.6667, 0.1667, 0.1637], ["Si", 0.8333, 0.5, 0.1637], ["Si", 0.0, 0.8333, 0.1637], ["Si", 0.0, 0.3333, 0.1637], ["C", 1.0, 0.5, 0.1772], ["C", 0.1667, 0.8333, 0.1772], ["C", 0.0, 0.0, 0.1772], ["C", 0.1667, 0.3333, 0.1772], ["C", 0.3333, 0.6667, 0.1772], ["C", 0.3333, 0.1667, 0.1772], ["C", 0.5, 0.5, 0.1772], ["C", 0.6667, 0.8333, 0.1772], ["C", 0.5, 1.0, 0.1772], ["C", 0.6667, 0.3333, 0.1772], ["C", 0.8333, 0.6667, 0.1772], ["C", 0.8333, 0.1667, 0.1772], ["Si", 1.0, 0.5, 0.2182], ["Si", 0.1667, 0.8333, 0.2182], ["Si", 0.0, 0.0, 0.2182], ["Si", 0.1667, 0.3333, 0.2182], ["Si", 0.3333, 0.6667, 0.2182], ["Si", 0.3333, 0.1667, 0.2182], ["Si", 0.5, 0.5, 0.2182], ["Si", 0.6667, 0.8333, 0.2182], ["Si", 0.5, 1.0, 0.2182], ["Si", 0.6667, 0.3333, 0.2182], ["Si", 0.8333, 0.6667, 0.2182], ["Si", 0.8333, 0.1667, 0.2182], ["C", 0.1667, 0.6667, 0.2319], ["C", 0.3333, 0.0, 0.2319], ["C", 0.1667, 0.1667, 0.2319], ["C", 0.3333, 0.5, 0.2319], ["C", 0.5, 0.8333, 0.2319], ["C", 0.5, 0.3333, 0.2319], ["C", 0.6667, 0.6667, 0.2319], ["C", 0.8333, 0.0, 0.2319], ["C", 0.6667, 0.1667, 0.2319], ["C", 0.8333, 0.5, 0.2319], ["C", 0.0, 0.8333, 0.2319], ["C", 0.0, 0.3333, 0.2319], ["H", 0.1667, 0.6667, 0.2551], ["H", 0.3333, 0.0, 0.2551], ["H", 0.1667, 0.1667, 0.2551], ["H", 0.3333, 0.5, 0.2551], ["H", 0.5, 0.8333, 0.2551], ["H", 0.5, 0.3333, 0.2551], ["H", 0.6667, 0.6667, 0.2551], ["H", 0.8333, 0.0, 0.2551], ["H", 0.6667, 0.1667, 0.2551], ["H", 0.8333, 0.5, 0.2551], ["H", 0.0, 0.8333, 0.2551], ["H", 0.0, 0.3333, 0.2551], ["O", 0.1769, 0.5875, 0.735], ["O", 0.7573, 0.6733, 0.9141], ["O", 0.8471, 0.152, 0.6295], ["Ta", 0.2304, 0.4525, 0.7164], ["O", 0.651, 0.3711, 0.7636], ["Ta", 0.3486, 0.5281, 0.653], ["O", 0.6747, 0.5867, 0.7397], ["O", 0.7936, 0.5091, 0.8106], ["O", 0.6761, 0.9714, 0.8593], ["O", 0.487, 0.471, 0.7859], ["O", 0.311, 0.0478, 0.8595], ["O", 0.7999, 0.3646, 0.6838], ["Ta", 0.4592, 0.3655, 0.7515], ["O", 0.3654, 0.7207, 0.7772], ["O", 0.3281, 0.1454, 0.6294], ["O", 0.298, 0.6462, 0.963], ["Ta", 0.6647, 0.1641, 0.9478], ["Ta", 0.3164, 0.9813, 0.6514], ["O", 0.4953, 0.3818, 0.9072], ["O", 0.3447, 0.1778, 0.7685], ["O", 0.1845, 0.8683, 0.9652], ["O", 0.1842, 0.5344, 0.6815], ["O", 0.6918, 0.8402, 0.9636], ["O", 0.7672, 0.2605, 0.8546], ["O", 0.2976, 0.8376, 0.68], ["O", 0.43, 0.5441, 0.7332], ["O", 0.0168, 0.3353, 0.9116], ["O", 0.0334, 0.6789, 0.7757], ["Ta", 0.1993, 0.0136, 0.9393], ["O", 0.6858, 0.1616, 0.9095], ["O", 0.478, 0.503, 0.629], ["O", 0.5238, 0.2989, 0.7163], ["O", 0.0357, 0.1298, 0.67], ["O", 0.3143, 0.4971, 0.9192], ["Ta", 0.7139, 0.3343, 0.7231], ["O", 0.8346, 0.6617, 0.6285], ["O", 0.8027, 0.5186, 0.8733], ["O", 0.6634, 0.3261, 0.9642], ["O", 0.5135, 0.5252, 0.9625], ["O", 0.273, 0.0713, 0.6837], ["Dy", 0.9678, 0.3129, 0.6646], ["O", 0.167, 0.8452, 0.6285], ["O", 0.6726, 0.8522, 0.6295], ["O", 0.8959, 0.1614, 0.8289], ["O", 0.3225, 0.7681, 0.8718], ["O", 0.1969, 0.2272, 0.8231], ["Ta", 0.8158, 0.5766, 0.7699], ["O", 0.8819, 0.5137, 0.7358], ["Ta", 0.9469, 0.6724, 0.8965], ["O", 0.6049, 0.2108, 0.8123], ["Ta", 0.1331, 0.477, 0.9375], ["O", 0.2878, 0.3699, 0.6821], ["O", 0.7884, 0.0802, 0.6831], ["O", 0.0644, 0.7752, 0.865], ["O", 0.314, 0.1633, 0.966], ["O", 0.2571, 0.2882, 0.7327], ["O", 0.9664, 0.481, 0.6315], ["Dy", 0.5707, 0.7165, 0.7794], ["O", 0.5429, 0.6986, 0.893], ["O", 0.4569, 0.9335, 0.8309], ["O", 0.6836, 0.5503, 0.6821], ["O", 0.6611, 0.8281, 0.7342], ["Ta", 0.0496, 0.2252, 0.803], ["O", 0.999, 0.4851, 0.9654], ["O", 0.2066, 0.152, 0.906], ["O", 0.5087, 0.316, 0.8543], ["O", 0.8492, 0.7012, 0.966], ["O", 0.3813, 0.0648, 0.9183], ["Ta", 0.2395, 0.8416, 0.8415], ["O", 0.7904, 0.8311, 0.6848], ["Ta", 0.6342, 0.6787, 0.7077], ["O", 0.9831, 0.6513, 0.6794], ["O", 0.0257, 0.863, 0.9186], ["Ta", 0.142, 0.7031, 0.7029], ["Dy", 0.8641, 0.1591, 0.8845], ["O", 0.6732, 0.9718, 0.7918], ["Ta", 0.3775, 0.1873, 0.8892], ["O", 0.4836, 0.6553, 0.6809], ["Dy", 0.3725, 0.1749, 0.814], ["Ta", 0.8027, 0.5201, 0.6575], ["Ta", 0.1671, 0.1524, 0.6987], ["Ta", 0.1715, 0.6144, 0.7814], ["O", 0.8424, 0.9823, 0.9125], ["O", 0.6736, 0.365, 0.6306], ["O", 0.2089, 0.937, 0.8086], ["Ta", 0.8289, 0.9719, 0.6558], ["O", 0.0331, 0.0139, 0.7236], ["O", 0.1725, 0.3676, 0.6303], ["O", 0.0158, 0.9997, 0.9636], ["O", 0.05, 0.6033, 0.9144], ["O", 0.7277, 0.1821, 0.7366], ["O", 0.8418, 0.7628, 0.7772], ["Dy", 0.8367, 0.0583, 0.73], ["Ta", 0.705, 0.3849, 0.8424], ["O", 0.4809, 0.0032, 0.6307], ["O", 0.334, 0.6652, 0.6288], ["Ta", 0.8393, 0.8471, 0.9375], ["O", 0.823, 0.1657, 0.9657], ["O", 0.1491, 0.3445, 0.9647], ["Ta", 0.6603, 0.0693, 0.8226], ["O", 0.9913, 0.0878, 0.7747], ["O", 0.1437, 0.8306, 0.7289], ["O", 0.5055, 0.0041, 0.9653], ["O", 0.1028, 0.4118, 0.7863], ["Dy", 0.0832, 0.9251, 0.7658], ["O", 0.9678, 0.9705, 0.628], ["Ta", 0.5028, 0.786, 0.8611], ["O", 0.0389, 0.2918, 0.7151], ["O", 0.5107, 0.6948, 0.829], ["O", 0.1744, 0.6638, 0.8213], ["Ta", 0.5051, 0.548, 0.9212]]}, "structure_after_r2scan": {"lattice_angstrom": [[9.228, 5.328, 0.0], [-9.228, 5.328, 0.0], [0.0, 0.0, 46.154]], "sites_fractional": [["Si", 0.9921, 0.4938, 0.5957], ["Si", 0.1641, 0.8319, 0.5924], ["Si", 0.9945, 0.9944, 0.593], ["Si", 0.1652, 0.3358, 0.5945], ["Si", 0.3315, 0.6653, 0.5933], ["Si", 0.3308, 0.1622, 0.5943], ["Si", 0.4966, 0.4978, 0.593], ["Si", 0.6654, 0.8333, 0.5934], ["Si", 0.4981, 0.9995, 0.5941], ["Si", 0.6668, 0.3366, 0.5951], ["Si", 0.834, 0.6654, 0.5931], ["Si", 0.8353, 0.1624, 0.5937], ["C", 0.1622, 0.6625, 0.5814], ["C", 0.3322, 0.998, 0.5794], ["C", 0.1644, 0.166, 0.5818], ["C", 0.3317, 0.4993, 0.5794], ["C", 0.4983, 0.8332, 0.5806], ["C", 0.4977, 0.3309, 0.581], ["C", 0.6653, 0.6655, 0.5808], ["C", 0.8307, 0.997, 0.5788], ["C", 0.667, 0.1671, 0.5821], ["C", 0.8317, 0.4986, 0.5797], ["C", 0.9991, 0.8315, 0.5794], ["C", 0.9984, 0.3323, 0.5806], ["Si", 0.1652, 0.6652, 0.5397], ["Si", 0.3333, 0.9997, 0.539], ["Si", 0.1662, 0.1668, 0.5399], ["Si", 0.3327, 0.4996, 0.539], ["Si", 0.4997, 0.8335, 0.5394], ["Si", 0.4996, 0.3327, 0.5396], ["Si", 0.6665, 0.6665, 0.5394], ["Si", 0.8328, 0.9995, 0.5388], ["Si", 0.6668, 0.167, 0.54], ["Si", 0.8332, 0.4994, 0.5393], ["Si", 0.9998, 0.8329, 0.5389], ["Si", 0.9998, 0.3334, 0.5396], ["C", 0.1667, 0.5, 0.5257], ["C", 0.3333, 0.8333, 0.5257], ["C", 0.1667, 1.0, 0.5257], ["C", 0.3333, 0.3333, 0.5257], ["C", 0.5, 0.6667, 0.5257], ["C", 0.5, 0.1667, 0.5257], ["C", 0.6667, 0.5, 0.5257], ["C", 0.8333, 0.8333, 0.5257], ["C", 0.6667, 1.0, 0.5257], ["C", 0.8333, 0.3333, 0.5257], ["C", 0.0, 0.6667, 0.5257], ["C", 0.0, 0.1667, 0.5257], ["Si", 0.1667, 0.5, 0.4846], ["Si", 0.3333, 0.8333, 0.4846], ["Si", 0.1667, 1.0, 0.4846], ["Si", 0.3333, 0.3333, 0.4846], ["Si", 0.5, 0.6667, 0.4846], ["Si", 0.5, 0.1667, 0.4846], ["Si", 0.6667, 0.5, 0.4846], ["Si", 0.8333, 0.8333, 0.4846], ["Si", 0.6667, 1.0, 0.4846], ["Si", 0.8333, 0.3333, 0.4846], ["Si", 0.0, 0.6667, 0.4846], ["Si", 0.0, 0.1667, 0.4846], ["C", 0.1667, 0.6667, 0.471], ["C", 0.3333, 0.0, 0.471], ["C", 0.1667, 0.1667, 0.471], ["C", 0.3333, 0.5, 0.471], ["C", 0.5, 0.8333, 0.471], ["C", 0.5, 0.3333, 0.471], ["C", 0.6667, 0.6667, 0.471], ["C", 0.8333, 0.0, 0.471], ["C", 0.6667, 0.1667, 0.471], ["C", 0.8333, 0.5, 0.471], ["C", 0.0, 0.8333, 0.471], ["C", 0.0, 0.3333, 0.471], ["Si", 0.1667, 0.6667, 0.4301], ["Si", 0.3333, 0.0, 0.4301], ["Si", 0.1667, 0.1667, 0.4301], ["Si", 0.3333, 0.5, 0.4301], ["Si", 0.5, 0.8333, 0.4301], ["Si", 0.5, 0.3333, 0.4301], ["Si", 0.6667, 0.6667, 0.4301], ["Si", 0.8333, 0.0, 0.4301], ["Si", 0.6667, 0.1667, 0.4301], ["Si", 0.8333, 0.5, 0.4301], ["Si", 0.0, 0.8333, 0.4301], ["Si", 0.0, 0.3333, 0.4301], ["C", 1.0, 0.5, 0.4166], ["C", 0.1667, 0.8333, 0.4166], ["C", 0.0, 0.0, 0.4166], ["C", 0.1667, 0.3333, 0.4166], ["C", 0.3333, 0.6667, 0.4166], ["C", 0.3333, 0.1667, 0.4166], ["C", 0.5, 0.5, 0.4166], ["C", 0.6667, 0.8333, 0.4166], ["C", 0.5, 1.0, 0.4166], ["C", 0.6667, 0.3333, 0.4166], ["C", 0.8333, 0.6667, 0.4166], ["C", 0.8333, 0.1667, 0.4166], ["Si", 1.0, 0.5, 0.3755], ["Si", 0.1667, 0.8333, 0.3755], ["Si", 0.0, 0.0, 0.3755], ["Si", 0.1667, 0.3333, 0.3755], ["Si", 0.3333, 0.6667, 0.3755], ["Si", 0.3333, 0.1667, 0.3755], ["Si", 0.5, 0.5, 0.3755], ["Si", 0.6667, 0.8333, 0.3755], ["Si", 0.5, 1.0, 0.3755], ["Si", 0.6667, 0.3333, 0.3755], ["Si", 0.8333, 0.6667, 0.3755], ["Si", 0.8333, 0.1667, 0.3755], ["C", 0.1667, 0.6667, 0.3619], ["C", 0.3333, 0.0, 0.3619], ["C", 0.1667, 0.1667, 0.3619], ["C", 0.3333, 0.5, 0.3619], ["C", 0.5, 0.8333, 0.3619], ["C", 0.5, 0.3333, 0.3619], ["C", 0.6667, 0.6667, 0.3619], ["C", 0.8333, 0.0, 0.3619], ["C", 0.6667, 0.1667, 0.3619], ["C", 0.8333, 0.5, 0.3619], ["C", 0.0, 0.8333, 0.3619], ["C", 0.0, 0.3333, 0.3619], ["H", 0.1667, 0.6667, 0.3387], ["H", 0.3333, 0.0, 0.3387], ["H", 0.1667, 0.1667, 0.3387], ["H", 0.3333, 0.5, 0.3387], ["H", 0.5, 0.8333, 0.3387], ["H", 0.5, 0.3333, 0.3387], ["H", 0.6667, 0.6667, 0.3387], ["H", 0.8333, 0.0, 0.3387], ["H", 0.6667, 0.1667, 0.3387], ["H", 0.8333, 0.5, 0.3387], ["H", 0.0, 0.8333, 0.3387], ["H", 0.0, 0.3333, 0.3387], ["Si", 0.0001, 0.4991, 0.0003], ["Si", 0.1704, 0.8365, 0.0005], ["Si", 0.0055, 0.0012, 1.0], ["Si", 0.1659, 0.3356, 1.0], ["Si", 0.3284, 0.6632, 0.9976], ["Si", 0.3334, 0.1696, 0.0013], ["Si", 0.5031, 0.5053, 0.9988], ["Si", 0.6709, 0.8325, 0.9988], ["Si", 0.4999, 0.9976, 0.0011], ["Si", 0.6677, 0.3359, 0.0002], ["Si", 0.8383, 0.6716, 0.0002], ["Si", 0.8363, 0.1679, 0.0016], ["C", 0.1667, 0.6682, 0.0132], ["C", 0.3366, 0.0029, 0.0141], ["C", 0.167, 0.1692, 0.0137], ["C", 0.3349, 0.5011, 0.0128], ["C", 0.5005, 0.8301, 0.0118], ["C", 0.5015, 0.3369, 0.0126], ["C", 0.6687, 0.6677, 0.0136], ["C", 0.8366, 0.0002, 0.0128], ["C", 0.6673, 0.1674, 0.0139], ["C", 0.834, 0.5014, 0.013], ["C", 0.0048, 0.8366, 0.0143], ["C", 0.0002, 0.3336, 0.0146], ["Si", 0.1666, 0.6669, 0.0542], ["Si", 0.3337, 0.0003, 0.0548], ["Si", 0.1661, 0.167, 0.0546], ["Si", 0.3338, 0.5005, 0.0539], ["Si", 0.4997, 0.8317, 0.0538], ["Si", 0.5003, 0.3344, 0.0543], ["Si", 0.6665, 0.6667, 0.0543], ["Si", 0.8341, 0.9996, 0.0543], ["Si", 0.6667, 0.167, 0.0548], ["Si", 0.8334, 0.5002, 0.0543], ["Si", 0.001, 0.8339, 0.0547], ["Si", 0.0001, 0.3333, 0.0549], ["C", 0.1667, 0.5, 0.0681], ["C", 0.3333, 0.8333, 0.0681], ["C", 0.1667, 1.0, 0.0681], ["C", 0.3333, 0.3333, 0.0681], ["C", 0.5, 0.6667, 0.0681], ["C", 0.5, 0.1667, 0.0681], ["C", 0.6667, 0.5, 0.0681], ["C", 0.8333, 0.8333, 0.0681], ["C", 0.6667, 1.0, 0.0681], ["C", 0.8333, 0.3333, 0.0681], ["C", 0.0, 0.6667, 0.0681], ["C", 0.0, 0.1667, 0.0681], ["Si", 0.1667, 0.5, 0.1091], ["Si", 0.3333, 0.8333, 0.1091], ["Si", 0.1667, 1.0, 0.1091], ["Si", 0.3333, 0.3333, 0.1091], ["Si", 0.5, 0.6667, 0.1091], ["Si", 0.5, 0.1667, 0.1091], ["Si", 0.6667, 0.5, 0.1091], ["Si", 0.8333, 0.8333, 0.1091], ["Si", 0.6667, 1.0, 0.1091], ["Si", 0.8333, 0.3333, 0.1091], ["Si", 0.0, 0.6667, 0.1091], ["Si", 0.0, 0.1667, 0.1091], ["C", 0.1667, 0.6667, 0.1228], ["C", 0.3333, 0.0, 0.1228], ["C", 0.1667, 0.1667, 0.1228], ["C", 0.3333, 0.5, 0.1228], ["C", 0.5, 0.8333, 0.1228], ["C", 0.5, 0.3333, 0.1228], ["C", 0.6667, 0.6667, 0.1228], ["C", 0.8333, 0.0, 0.1228], ["C", 0.6667, 0.1667, 0.1228], ["C", 0.8333, 0.5, 0.1228], ["C", 0.0, 0.8333, 0.1228], ["C", 0.0, 0.3333, 0.1228], ["Si", 0.1667, 0.6667, 0.1637], ["Si", 0.3333, 0.0, 0.1637], ["Si", 0.1667, 0.1667, 0.1637], ["Si", 0.3333, 0.5, 0.1637], ["Si", 0.5, 0.8333, 0.1637], ["Si", 0.5, 0.3333, 0.1637], ["Si", 0.6667, 0.6667, 0.1637], ["Si", 0.8333, 0.0, 0.1637], ["Si", 0.6667, 0.1667, 0.1637], ["Si", 0.8333, 0.5, 0.1637], ["Si", 0.0, 0.8333, 0.1637], ["Si", 0.0, 0.3333, 0.1637], ["C", 1.0, 0.5, 0.1772], ["C", 0.1667, 0.8333, 0.1772], ["C", 0.0, 0.0, 0.1772], ["C", 0.1667, 0.3333, 0.1772], ["C", 0.3333, 0.6667, 0.1772], ["C", 0.3333, 0.1667, 0.1772], ["C", 0.5, 0.5, 0.1772], ["C", 0.6667, 0.8333, 0.1772], ["C", 0.5, 1.0, 0.1772], ["C", 0.6667, 0.3333, 0.1772], ["C", 0.8333, 0.6667, 0.1772], ["C", 0.8333, 0.1667, 0.1772], ["Si", 1.0, 0.5, 0.2182], ["Si", 0.1667, 0.8333, 0.2182], ["Si", 0.0, 0.0, 0.2182], ["Si", 0.1667, 0.3333, 0.2182], ["Si", 0.3333, 0.6667, 0.2182], ["Si", 0.3333, 0.1667, 0.2182], ["Si", 0.5, 0.5, 0.2182], ["Si", 0.6667, 0.8333, 0.2182], ["Si", 0.5, 1.0, 0.2182], ["Si", 0.6667, 0.3333, 0.2182], ["Si", 0.8333, 0.6667, 0.2182], ["Si", 0.8333, 0.1667, 0.2182], ["C", 0.1667, 0.6667, 0.2319], ["C", 0.3333, 0.0, 0.2319], ["C", 0.1667, 0.1667, 0.2319], ["C", 0.3333, 0.5, 0.2319], ["C", 0.5, 0.8333, 0.2319], ["C", 0.5, 0.3333, 0.2319], ["C", 0.6667, 0.6667, 0.2319], ["C", 0.8333, 0.0, 0.2319], ["C", 0.6667, 0.1667, 0.2319], ["C", 0.8333, 0.5, 0.2319], ["C", 0.0, 0.8333, 0.2319], ["C", 0.0, 0.3333, 0.2319], ["H", 0.1667, 0.6667, 0.2551], ["H", 0.3333, 0.0, 0.2551], ["H", 0.1667, 0.1667, 0.2551], ["H", 0.3333, 0.5, 0.2551], ["H", 0.5, 0.8333, 0.2551], ["H", 0.5, 0.3333, 0.2551], ["H", 0.6667, 0.6667, 0.2551], ["H", 0.8333, 0.0, 0.2551], ["H", 0.6667, 0.1667, 0.2551], ["H", 0.8333, 0.5, 0.2551], ["H", 0.0, 0.8333, 0.2551], ["H", 0.0, 0.3333, 0.2551], ["O", 0.1937, 0.5812, 0.7351], ["O", 0.7676, 0.6662, 0.9135], ["O", 0.8523, 0.1485, 0.6287], ["Ta", 0.2373, 0.4401, 0.7165], ["O", 0.6649, 0.3585, 0.7631], ["Ta", 0.3513, 0.5211, 0.6527], ["O", 0.6985, 0.5763, 0.7372], ["O", 0.8045, 0.4955, 0.8104], ["O", 0.6913, 0.9641, 0.8611], ["O", 0.5189, 0.4756, 0.7842], ["O", 0.3252, 0.034, 0.8601], ["O", 0.8048, 0.3577, 0.6831], ["Ta", 0.4741, 0.3561, 0.7511], ["O", 0.3809, 0.7026, 0.778], ["O", 0.3296, 0.1396, 0.6294], ["O", 0.3023, 0.644, 0.9629], ["Ta", 0.6658, 0.1612, 0.9474], ["Ta", 0.3204, 0.9769, 0.6513], ["O", 0.4967, 0.3746, 0.9066], ["O", 0.3598, 0.1739, 0.7692], ["O", 0.1886, 0.8653, 0.9649], ["O", 0.1876, 0.5242, 0.682], ["O", 0.6952, 0.8351, 0.9632], ["O", 0.7817, 0.2504, 0.8545], ["O", 0.3007, 0.8292, 0.6794], ["O", 0.4449, 0.5264, 0.731], ["O", 0.0268, 0.3358, 0.9119], ["O", 0.0453, 0.6622, 0.776], ["Ta", 0.2029, 0.0118, 0.9397], ["O", 0.6954, 0.1584, 0.9092], ["O", 0.4795, 0.4963, 0.6287], ["O", 0.5359, 0.29, 0.7161], ["O", 0.0316, 0.1144, 0.6717], ["O", 0.3188, 0.4936, 0.919], ["Ta", 0.7261, 0.321, 0.7229], ["O", 0.8413, 0.6592, 0.6283], ["O", 0.816, 0.5097, 0.8732], ["O", 0.6647, 0.3233, 0.9639], ["O", 0.5147, 0.5182, 0.9629], ["O", 0.2759, 0.0632, 0.6842], ["Dy", 0.974, 0.3073, 0.664], ["O", 0.1698, 0.8426, 0.6285], ["O", 0.6715, 0.8456, 0.6291], ["O", 0.9187, 0.1527, 0.8315], ["O", 0.3316, 0.7537, 0.8722], ["O", 0.2272, 0.2273, 0.8269], ["Ta", 0.829, 0.5626, 0.7696], ["O", 0.8977, 0.4969, 0.7358], ["Ta", 0.955, 0.6675, 0.8966], ["O", 0.6191, 0.1979, 0.8126], ["Ta", 0.1387, 0.4762, 0.9384], ["O", 0.2867, 0.3579, 0.6815], ["O", 0.7873, 0.0813, 0.6806], ["O", 0.0743, 0.7668, 0.8647], ["O", 0.3159, 0.1632, 0.9659], ["O", 0.2674, 0.278, 0.7327], ["O", 0.9673, 0.4747, 0.6311], ["Dy", 0.5958, 0.7162, 0.782], ["O", 0.5541, 0.6966, 0.895], ["O", 0.4748, 0.9213, 0.8322], ["O", 0.6919, 0.5518, 0.6804], ["O", 0.6655, 0.8113, 0.736], ["Ta", 0.0762, 0.2166, 0.8064], ["O", 0.0013, 0.4832, 0.9654], ["O", 0.2091, 0.1406, 0.9046], ["O", 0.5222, 0.3044, 0.8543], ["O", 0.8514, 0.6947, 0.9659], ["O", 0.3886, 0.0638, 0.9191], ["Ta", 0.2506, 0.8276, 0.8426], ["O", 0.7876, 0.8355, 0.6862], ["Ta", 0.6372, 0.6642, 0.7083], ["O", 0.9909, 0.6426, 0.6793], ["O", 0.0322, 0.8569, 0.9186], ["Ta", 0.1497, 0.6929, 0.7028], ["Dy", 0.8794, 0.1552, 0.8855], ["O", 0.6971, 0.9651, 0.7941], ["Ta", 0.3836, 0.1794, 0.8888], ["O", 0.4857, 0.6436, 0.6811], ["Dy", 0.387, 0.1581, 0.8146], ["Ta", 0.8099, 0.5149, 0.6566], ["Ta", 0.169, 0.1413, 0.6997], ["Ta", 0.1868, 0.5993, 0.7819], ["O", 0.851, 0.9756, 0.9127], ["O", 0.676, 0.3612, 0.6304], ["O", 0.2276, 0.9233, 0.8085], ["Ta", 0.8279, 0.9669, 0.6546], ["O", 0.0383, 0.0027, 0.7252], ["O", 0.1725, 0.3614, 0.6301], ["O", 0.0188, 0.9957, 0.9633], ["O", 0.0603, 0.6016, 0.9145], ["O", 0.736, 0.1646, 0.7348], ["O", 0.8534, 0.7481, 0.7772], ["Dy", 0.8353, 0.0339, 0.7241], ["Ta", 0.7182, 0.375, 0.8427], ["O", 0.4826, 0.9973, 0.6302], ["O", 0.3361, 0.6587, 0.6289], ["Ta", 0.8434, 0.8384, 0.9377], ["O", 0.8238, 0.1641, 0.9654], ["O", 0.1525, 0.3412, 0.9649], ["Ta", 0.679, 0.0619, 0.8244], ["O", 0.0258, 0.0746, 0.7801], ["O", 0.1511, 0.8198, 0.729], ["O", 0.5083, 0.0006, 0.965], ["O", 0.1231, 0.3988, 0.7872], ["Dy", 0.0928, 0.9089, 0.7669], ["O", 0.9684, 0.9679, 0.6276], ["Ta", 0.5168, 0.7798, 0.8619], ["O", 0.0475, 0.2793, 0.7153], ["O", 0.5297, 0.6853, 0.8309], ["O", 0.188, 0.6525, 0.8216], ["Ta", 0.5066, 0.5394, 0.9219]]}, "definitions": "The barrier for holes is the channel's valence edge less the insulator's, and that for electrons is the insulator's conduction edge less the channel's. By our own rule, the glass's valence edge passes over one filled level for every 20 anions, which in oxides usually puts it 0.2 to 0.7 eV under the highest, and with nitrogen can put it further. Its conduction edge passes over up to as many empty levels that are spread over fewer than ten atoms.", "run_times": ["r²SCAN and HSE06 on the channel's crystal in our DFT code (8 atoms): 8 s on 16 vCPUs (Intel Xeon).", "melt, quench and vibrations of the glass with PET-MAD, 6 runs (99 atoms): 904 to 1,791 s each on 4 vCPUs (AMD EPYC, Intel Xeon).", "r²SCAN relaxation of the glass in our DFT code, 6 runs (99 atoms): 197 to 873 s each on 16 vCPUs (Intel Xeon).", "levels of the glass in our DFT code, once with HSE06 and twice with dielectric-dependent PBE0, 6 runs (99 atoms): 336 to 474 s each on 16 vCPUs (Intel Xeon).", "melt and quench of the insulator on the channel with PET-MAD, 10 runs (279 atoms): 509 to 1,966 s each on 16 vCPUs (AMD EPYC, Intel Xeon).", "r²SCAN relaxation of the stack in our DFT code, 10 runs (375 atoms): 226 to 794 s each on 16 vCPUs (Intel Xeon)."]}